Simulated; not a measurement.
{"formula": "Li2Al2CrSbO8", "space_group": "Cm", "property": "electric field gradients and quadrupole couplings", "method": {"name": "r²SCAN+U (U = 1 eV on Cr)", "program": "dft", "known_error": "In our tests on 74 crystals, none a known magnet or with a U, 83 quadrupole couplings lay typically 10% from the measured ones, but small ones can be far off, and in four salts with nearly degenerate d orbitals Fe's Mössbauer splittings were mostly 1.6 to 3 times too large."}, "notes": ["The gradients are for atoms at rest. Vzz is the tensor's principal value of largest size. A coupling is the size of eQVzz/h, for the isotope's tabulated quadrupole moment Q (Stone, IAEA, INDC(NDS)-0833, 2021). A site's number counts its element's sites in the structure's order.", "Spin–orbit coupling is left out, which can move the gradients at and beside Sb. In our tests it moved some heavy elements' by next to nothing, and Bi's in Bi₂Se₃ by over half.", "The gradients are those of the magnetic state, whose order, uneven filling of the orbitals or slight distortion can give a site a gradient or an asymmetry that the structure's symmetry forbids. Where it makes a site's atoms differ, the largest is given. An NQR line leaves out the hyperfine field of that order, which would split it.", "The remaining notes are on the crystal's structure and ground state.", "In our tests on oxides, the gap in r²SCAN with a U missed measured ones by 0.5 eV on average, and was about as often too wide as too narrow.", "r²SCAN+U can choose the wrong magnetic order, or give one to a crystal that really has none."], "caution": "Some of these results are doubtful; see the notes after them.", "values": {"sites": {"Li1": {"Vzz_1e21_V_per_m2": -0.154, "asymmetry": 0.07, "isotope": "7Li", "quadrupole_coupling_size_MHz": 0.149, "highest_NQR_line_MHz": 0.074}, "Li2": {"Vzz_1e21_V_per_m2": -0.135, "asymmetry": 0.16, "isotope": "7Li", "quadrupole_coupling_size_MHz": 0.13, "highest_NQR_line_MHz": 0.065}, "Li3": {"Vzz_1e21_V_per_m2": 0.022, "asymmetry": 0.15, "isotope": "7Li", "quadrupole_coupling_size_MHz": 0.021, "highest_NQR_line_MHz": 0.01}, "Li4": {"Vzz_1e21_V_per_m2": -0.018, "asymmetry": 1.0, "isotope": "7Li", "quadrupole_coupling_size_MHz": 0.018, "highest_NQR_line_MHz": 0.01}, "Al1": {"Vzz_1e21_V_per_m2": -3.32, "asymmetry": 0.15, "isotope": "27Al", "quadrupole_coupling_size_MHz": 11.8, "highest_NQR_line_MHz": 3.52}, "Al2": {"Vzz_1e21_V_per_m2": -2.35, "asymmetry": 0.1, "isotope": "27Al", "quadrupole_coupling_size_MHz": 8.32, "highest_NQR_line_MHz": 2.49}, "Al3": {"Vzz_1e21_V_per_m2": -2.47, "asymmetry": 0.12, "isotope": "27Al", "quadrupole_coupling_size_MHz": 8.74, "highest_NQR_line_MHz": 2.61}, "Cr": {"Vzz_1e21_V_per_m2": -5.1, "asymmetry": 0.22, "isotope": "53Cr", "quadrupole_coupling_size_MHz": 18.5, "highest_NQR_line_MHz": 9.32}, "Sb1": {"Vzz_1e21_V_per_m2": -3.83, "asymmetry": 0.08, "Vzz_axis": "along c", "isotope": "121Sb", "quadrupole_coupling_size_MHz": 50.3, "highest_NQR_line_MHz": 15.1}, "Sb2": {"Vzz_1e21_V_per_m2": -3.93, "asymmetry": 0.15, "Vzz_axis": "along c", "isotope": "121Sb", "quadrupole_coupling_size_MHz": 51.6, "highest_NQR_line_MHz": 15.4}, "O1": {"Vzz_1e21_V_per_m2": -3.3, "asymmetry": 0.01, "isotope": "17O", "quadrupole_coupling_size_MHz": 2.04, "highest_NQR_line_MHz": 0.613}, "O2": {"Vzz_1e21_V_per_m2": -2.95, "asymmetry": 0.21, "isotope": "17O", "quadrupole_coupling_size_MHz": 1.82, "highest_NQR_line_MHz": 0.543}, "O3": {"Vzz_1e21_V_per_m2": 8.78, "asymmetry": 0.63, "isotope": "17O", "quadrupole_coupling_size_MHz": 5.43, "highest_NQR_line_MHz": 1.53}, "O4": {"Vzz_1e21_V_per_m2": -2.03, "asymmetry": 0.1, "isotope": "17O", "quadrupole_coupling_size_MHz": 1.26, "highest_NQR_line_MHz": 0.377}, "O5": {"Vzz_1e21_V_per_m2": 5.74, "asymmetry": 0.48, "isotope": "17O", "quadrupole_coupling_size_MHz": 3.55, "highest_NQR_line_MHz": 1.02}, "O6": {"Vzz_1e21_V_per_m2": 6.67, "asymmetry": 0.53, "isotope": "17O", "quadrupole_coupling_size_MHz": 4.13, "highest_NQR_line_MHz": 1.18}, "O7": {"Vzz_1e21_V_per_m2": -3.03, "asymmetry": 0.02, "isotope": "17O", "quadrupole_coupling_size_MHz": 1.87, "highest_NQR_line_MHz": 0.562}, "O8": {"Vzz_1e21_V_per_m2": 8.9, "asymmetry": 0.62, "isotope": "17O", "quadrupole_coupling_size_MHz": 5.51, "highest_NQR_line_MHz": 1.55}, "O9": {"Vzz_1e21_V_per_m2": 9.01, "asymmetry": 0.58, "isotope": "17O", "quadrupole_coupling_size_MHz": 5.58, "highest_NQR_line_MHz": 1.58}, "O10": {"Vzz_1e21_V_per_m2": 6.53, "asymmetry": 0.57, "isotope": "17O", "quadrupole_coupling_size_MHz": 4.04, "highest_NQR_line_MHz": 1.15}, "O11": {"Vzz_1e21_V_per_m2": 6.39, "asymmetry": 0.54, "isotope": "17O", "quadrupole_coupling_size_MHz": 3.96, "highest_NQR_line_MHz": 1.13}, "O12": {"Vzz_1e21_V_per_m2": 8.64, "asymmetry": 0.63, "isotope": "17O", "quadrupole_coupling_size_MHz": 5.35, "highest_NQR_line_MHz": 1.5}}}, "structure": {"cell": {"a": 9.923, "b": 5.726, "c": 9.446, "beta": 90.2}, "sites": [["Li", "2a", 0, 0, 0], ["Li", "2a", 0.0045, 0, 0.4954], ["Li", "2a", 0.3341, 0, 0.4135], ["Li", "2a", 0.6694, 0, 0.9189], ["Al", "2a", 0.1719, 0, 0.7236], ["Al", "2a", 0.8311, 0, 0.2243], ["Al", "4b", 0.0857, 0.2547, 0.2242], ["Cr", "4b", 0.4179, 0.2439, 0.7237], ["Sb", "2a", 0.3331, 0, 0.9994], ["Sb", "2a", 0.6694, 0, 0.494], ["O", "2a", 0.0013, 0, 0.3074], ["O", "2a", 0.0116, 0, 0.8152], ["O", "2a", 0.1643, 0, 0.1109], ["O", "2a", 0.3264, 0, 0.6184], ["O", "2a", 0.486, 0, 0.8568], ["O", "2a", 0.5185, 0, 0.3493], ["O", "2a", 0.667, 0, 0.125], ["O", "2a", 0.8404, 0, 0.6019], ["O", "4b", 0.0883, 0.2445, 0.6067], ["O", "4b", 0.2426, 0.2758, 0.3477], ["O", "4b", 0.2589, 0.2236, 0.8518], ["O", "4b", 0.4183, 0.2542, 0.1113]], "relaxed_in": "r²SCAN+U (U = 1 eV on Cr)", "starting_structure": "a calculated one from the Materials Project"}, "ground_state": {"method": "r²SCAN+U", "program": "dft", "energy_above_hull_meV_per_atom": 0, "magnetic_order": "antiferromagnetic"}, "notes_on_the_results": {"notes": ["By Löwdin's projections, Sb1's p orbital along the axis of Vzz holds 0.59 electrons, and the two across it 0.58 each on average; Sb2's p orbital along the axis of Vzz holds 0.58 electrons, and the two across it 0.58 each on average. These counts move charge from anions to cations, so they compare only between sites with like neighbours, and to about 0.03 electron. In our tests an imbalance of under 0.2 electron followed the gradient poorly.", "Where the asymmetry is near 1, Vzz's sign and axis say little."]}, "run_times": {"this_property": ["r²SCAN+U single point with electric field gradients (56 atoms, 96 k-points, spin-polarised): 86 s on 16 vCPUs (AMD EPYC).", "r²SCAN+U single point (56 atoms, 96 k-points, spin-polarised): 4.5 min on 16 vCPUs (Intel Xeon).", "Together these used 95 vCPU-minutes."]}}